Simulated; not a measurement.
{"formula": "FePtSbO6", "space_group": "P-31c", "property": "refractive index and optical absorption", "method": {"name": "r²SCAN+U by independent particles, moved to HSE06's gap, without excitons, local fields, phonons or spin–orbit coupling", "program": "dft", "known_error": "We have no test on magnets, and in our tests on 54 other crystals with direct gaps over 1.2 eV, it missed the refractive index measured below the gap by 3% on average."}, "notes": ["In a magnet one shift for all transitions is crude, and those within an ion's own shell, which colour many such crystals, are missing. If p, d or f levels of Pt and Sb form a band edge, spin–orbit coupling mixes them, which can brighten a weak or forbidden transition, though not one that parity forbids.", "The onsets share the error of HSE06's gap. In our tests on 44 magnetic insulators of 3d metals, HSE06 missed the measured gap, mostly an edge of absorption, by 0.7 eV on average, and was usually too wide.", "The remaining notes are on the crystal's structure and ground state.", "In our tests on oxides, the gap in r²SCAN with a U missed measured ones by 0.5 eV on average, and was about as often too wide as too narrow.", "r²SCAN+U can choose the wrong magnetic order, or give one to a crystal that really has none."], "values": {"refractive_index_at_long_wavelengths": 2.38, "electronic_permittivity": 5.66, "refractive_index_at_589_nm": 2.53, "refractive_index_at_589_nm_by_polarisation": {"across c": 2.58, "along c": 2.43}, "birefringence_at_long_wavelengths": 0.146, "birefringence_at_589_nm": 0.153, "abbe_number": null, "onset_of_direct_absorption_at_1_per_μm_eV": 2.77, "onset_above_band_gap_eV": 0.08, "onset_of_direct_absorption_at_10_per_μm_eV": 2.94, "direct_absorption_at_589_nm_per_μm": 0, "efficiency_of_an_ideal_solar_cell_0.5_μm_thick_by_direct_absorption_percent": 7.3}, "structure": {"cell": {"a": 5.134, "c": 8.672}, "sites": [["Fe", "2b", 0, 0, 0], ["Pt", "2c", "1/3", "2/3", 0.25], ["Sb", "2d", "2/3", "1/3", 0.25], ["O", "12i", 0.0025, 0.3404, 0.6277]], "relaxed_in": "r²SCAN+U (U = 2.5 eV on Fe)", "starting_structure": "a calculated one from the Alexandria database"}, "ground_state": {"method": "r²SCAN+U", "program": "dft", "energy_above_hull_meV_per_atom": 64, "magnetic_order": "antiferromagnetic"}, "notes_on_the_results": {"notes": ["Every transition is moved up by 1.11 eV, which makes the least direct gap 2.74 eV, as in HSE06. The band gap in HSE06 is 2.69 eV, and without phonons nothing is absorbed between the two.", "The transition across r²SCAN+U's least direct gap, at L, is weak: its Kane energy 2|p|²/m is 0.03 eV, as a mean over polarisations (0.02 across c and 0.05 along c). No transition at that point up to 3.0 eV higher has a mean Kane energy of 1 eV.", "The polarisations' onsets lie close together: their spread, from where one reaches 1 per μm to where all do, is 0.03 eV.", "Up to 10 eV, the mean ε₂, smoothed, has peaks of 3.2 at 3.2 eV, 4.7 at 5.1 eV and 9.1 at 6.6 eV.", "The mean index rises by 0.1779 from 656 to 486 nm, for an Abbe number of 8.6, which doesn't count, since the crystal absorbs at or near those wavelengths.", "Sunlight (AM1.5G) offers 4.1 mA/cm² above the band gap of 2.69 eV, of which a film 500 nm thick on a mirror, with no reflection at its front, absorbs 3.3. With only the radiative loss of a perfect absorber with that gap, a film's efficiency would be 7.3%."]}, "run_times": {"this_property": ["HSE06 single point with band energies (18 atoms, 48 k-points, bands at 3 k-points, spin-polarised): 52 s on 16 vCPUs (AMD EPYC).", "r²SCAN+U single point with independent-particle optics, 2 runs (18 atoms, 320 k-points, spin-polarised): 38 s (1 k-point for the optics, 45 empty bands) and 15 min (67 empty bands) on 16 vCPUs (AMD EPYC).", "Together these used 4.4 vCPU-hours."]}}